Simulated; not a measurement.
{"material": "amorphous HfO₂", "defect": "interstitial Na", "method": "These results are calculated by density functional theory, in the hybrid HSE06 unless a key names another functional. The film is modelled by 6 periodic cells, with no surface, which were chosen from 12 for a low energy and a wide gap. First the learned potential PET-MAD-S 1.6 quenched them from the melt at about 70 K/ps, with springs to keep hot anions from pairing. r²SCAN then aged each by keeping whichever of over 100 local disturbances lowered it, and r²SCAN+rVV10 relaxed it to zero stress. Plain r²SCAN then relaxed its atoms once more. Each site is a random hollow of a cell. The film only relaxes about the defect, and isn't melted or annealed with it, so an impurity that was there during growth may be bonded otherwise. The search can move the defect by a bond or more, and to another place at each charge. Our plane-wave PAW DFT code relaxed each charge at fixed volume and spin, first in r²SCAN (500 eV) from distorted starts and from the neighbouring charges' structures, and then in HSE06 (450 eV) from the best of those, at Γ. Spin–orbit coupling and zero-point motion are left out. Charged cells have Kumagai and Oba's correction, and vertical levels that of Gake et al., both in our own code, with the film's dielectric constants from perturbation theory in r²SCAN, at Γ in one to three of its cells.", "known_error": "In our tests, mostly on vacancies, H and main-group guests in oxides and nitrides, a site's thermodynamic level in HSE06 moved by 0.05 eV in VASP at the same structures (root mean square), by 0.2 in a cell four times as large, and by 0.2 with 60% more starts, which moved a mean of six sites by 0.1. Most hardly moved, and a few by 1 eV or more. Those starts moved HSE06's vertical levels by 0.4 eV, and formation energies in both HSE06 and r²SCAN by 0.2, apart from two sites in Si₃N₄. Where we compared them, HSE06's gaps of such cells lay from about 1.5 eV under measured ones (SiO₂ and AlN) to about 1 over (Nb₂O₅), so whether a level near an edge is in a real film's gap isn't settled.", "check_against_measurements": "In HSE06, eleven vertical levels in amorphous oxides were 0.9 eV from measured absorption, photoemission and detrapping energies (root mean square), which misses our bar of 0.6, though an absorption also has the attraction that these leave out. The error in a change was 1.2 eV, against 2.1 for predicting none. HSE06's thermodynamic levels in two silicate glasses failed against redox potentials in melts: under 80% of pairs were in order, and changes were worse than predicting none. A melt compensates each charge and these cells don't, and the errors follow the defect's charge, by about 1 eV for each unit.", "definitions": "A level is the Fermi level at which two relaxed charges are equal in energy, whatever barrier lies between them. A vertical level keeps the atoms of its first charge, and has no attraction between electron and hole. Each method's edges are its own highest filled and lowest empty levels of the same cell with nothing added. They can be tail states, and they and the film's own traps can lie on the miscoordinated atoms that a fast quench leaves. U is the level at which a charge gains an electron less that at which it loses one. It is given only at sites where every carrier is on or beside the defect, and the spin on the Na changes in both steps with no bond between anions made or broken, so its mean needn't be the difference of the mean levels. A carrier counts as spread if under about half of it lies in a sphere of 15 atoms' volume. So small a cell can't hold a shallow, hydrogen-like state. A state with no unpaired electron is spin-restricted. Each method has its own state of each charge, which is the lowest that it found, except that one with a spread carrier has to be 0.7 eV lower to count, and one with a carrier trapped elsewhere 0.5 eV. Charges that weren't tried can be lower, as the film itself can trap further carriers. A bond is any contact within 0.45 Å of the covalent radii's sum that no third atom bridges at over 80°. Formation energies have the Fermi level at the method's own valence edge, and exchange atoms with bcc Na. They leave out what the glass itself gained, where undoing the defect shows a gain. If the Na held all the change, its formal valence would be the charge. An atom's spin or share is that in its Voronoi cell.", "charges_tried": ["+1", "0"], "site": "4 of 6", "place_angstrom": [7.44, 10.68, 3.37], "the_host_cells_atoms_by_number_of_bonds_in_r2scan": {"Hf": {"5": 1, "6": 12, "7": 23}, "O": {"2": 1, "3": 48, "4": 23}}, "structure_before_relaxing_made_from_the_r2scan_host": {"lattice_angstrom": [[10.731, 0.354, -0.204], [0.352, 11.184, -0.263], [-0.196, -0.263, 11.079]], "positions_angstrom": {"Hf1": [8.15, 4.39, 10.36], "Hf2": [6.52, 8.17, 0.96], "Hf3": [5.05, 9.75, 4.28], "Hf4": [5.68, 4.62, 1.51], "Hf5": [9.13, 2.59, 6.93], "Hf6": [9.93, 0.0, 9.22], "Hf7": [9.82, 0.9, 3.98], "Hf8": [9.76, 9.43, 1.29], "Hf9": [4.0, 7.22, 2.78], "Hf10": [4.37, 0.43, 7.4], "Hf11": [1.1, 4.89, 3.71], "Hf12": [6.21, 9.71, 9.57], "Hf13": [2.88, 9.16, 7.96], "Hf14": [6.88, 1.65, 9.15], "Hf15": [8.8, 4.62, 2.67], "Hf16": [0.75, 5.02, 8.54], "Hf17": [2.84, 2.95, 1.49], "Hf18": [4.22, 3.53, 9.6], "Hf19": [8.93, 1.56, 1.19], "Hf20": [5.09, 0.73, 1.25], "Hf21": [7.72, 10.66, 6.11], "Hf22": [0.79, 6.07, 0.69], "Hf23": [3.02, 6.62, 5.92], "Hf24": [1.5, 8.84, 3.81], "Hf25": [3.48, 6.77, 10.52], "Hf26": [1.32, 0.41, 6.57], "Hf27": [8.81, 7.66, 9.38], "Hf28": [3.44, 3.35, 5.3], "Hf29": [8.58, 8.11, 4.08], "Hf30": [6.67, 1.88, 3.67], "Hf31": [6.2, 4.93, 4.94], "Hf32": [9.03, 5.56, 6.01], "Hf33": [1.25, 0.03, 1.23], "Hf34": [10.7, 8.42, 6.75], "Hf35": [1.67, 1.64, 9.66], "Hf36": [5.88, 6.75, 8.15], "O37": [5.63, 9.95, 0.49], "O38": [5.1, 6.67, 1.01], "O39": [7.47, 6.11, 9.5], "O40": [10.81, 1.42, 2.28], "O41": [2.19, 3.48, 8.79], "O42": [7.95, 0.95, 5.09], "O43": [9.07, 11.05, 2.36], "O44": [10.54, 1.93, 5.62], "O45": [8.76, 2.49, 3.21], "O46": [7.03, 6.04, 6.59], "O47": [2.13, 6.72, 3.82], "O48": [0.91, 9.97, 7.49], "O49": [4.83, 2.74, 2.04], "O50": [7.5, 5.55, 1.09], "O51": [7.88, 6.13, 4.14], "O52": [3.53, 10.28, 5.97], "O53": [2.49, 0.38, 8.3], "O54": [5.38, 7.78, 9.98], "O55": [5.5, 0.1, 5.78], "O56": [1.67, 4.58, 1.75], "O57": [1.22, 2.21, 0.44], "O58": [6.34, -0.13, 8.14], "O59": [2.55, 7.16, 1.2], "O60": [5.06, 2.26, 8.2], "O61": [8.18, 8.28, 2.1], "O62": [4.12, 7.58, 7.42], "O63": [6.98, 1.55, 1.65], "O64": [10.22, 4.3, 7.11], "O65": [2.44, 3.2, 3.6], "O66": [2.91, 1.73, 6.24], "O67": [9.73, 9.28, 8.5], "O68": [1.78, 5.71, 10.11], "O69": [10.23, 11.03, 0.0], "O70": [3.05, 0.75, 1.72], "O71": [9.72, 6.76, 7.74], "O72": [7.91, 3.78, 5.74], "O73": [10.1, 5.19, 10.02], "O74": [3.5, 1.85, 10.62], "O75": [8.49, 0.78, 7.7], "O76": [9.36, 9.54, 5.64], "O77": [4.84, 5.41, 3.28], "O78": [4.58, 10.01, 8.48], "O79": [1.73, 8.3, 5.84], "O80": [1.09, 10.66, 4.57], "O81": [3.34, 9.27, 3.18], "O82": [6.86, 3.97, 3.11], "O83": [3.91, 4.5, 0.41], "O84": [5.89, 0.49, 10.49], "O85": [5.64, 8.46, 2.71], "O86": [1.08, 9.51, 1.84], "O87": [5.39, 2.95, 4.89], "O88": [10.1, 4.61, 4.29], "O89": [6.19, 3.38, 10.49], "O90": [7.15, 8.39, 8.21], "O91": [10.33, 7.99, -0.09], "O92": [2.65, 8.36, 9.71], "O93": [4.42, 7.64, 4.81], "O94": [6.98, 9.12, 4.89], "O95": [10.78, 1.75, 8.21], "O96": [1.06, -0.29, 10.27], "O97": [4.49, 5.06, 6.08], "O98": [8.91, 12.51, 9.95], "O99": [8.02, 9.16, -0.31], "O100": [4.52, 5.47, 9.13], "O101": [-0.42, 8.39, 3.39], "O102": [1.52, 6.6, 7.56], "O103": [5.43, 0.21, 3.24], "O104": [2.0, 4.79, 5.6], "O105": [8.94, 3.34, 11.97], "O106": [10.29, 6.02, 2.15], "O107": [8.04, 3.32, 8.59], "O108": [10.03, 7.14, 5.25], "Na109": [7.44, 10.68, 3.37]}}, "gap_in_hse06_ev": 5.55, "gap_in_r2scan_ev": 4.42, "levels": [{"charges": "+1/0", "above_valence_edge_in_hse06_ev": 4.74, "below_conduction_edge_in_hse06_ev": 0.81, "above_valence_edge_in_r2scan_ev": 3.92, "notes_on_hse06": ["Here a carrier lies mainly on the film's atoms beyond the defect's first neighbours at charge 0, in a trap that the film has anyway or that the defect made."]}], "states_in_hse06": [{"charge": "+1", "unpaired_electrons": 0, "lowest_of_the_charges_tried_at_fermi_levels": "below 4.74 eV", "formation_energy_in_r2scan_ev": -2.96, "correction_included_in_hse06_ev": 0.18, "bonds_of_the_added_Na": "O at 2.10, O at 2.12, O at 2.21, O at 2.42, O at 2.45, O at 2.45, O at 2.51 Å", "unpaired_electrons_tried_in_either_method": [0], "starts": {"HSE06": 1, "r²SCAN": 7}, "largest_force_ev_per_angstrom": 0.018, "relaxed_positions_of_atoms_that_moved_over_0.15_angstrom": {"Hf2": [6.57, 8.0, 0.9], "O37": [5.79, 9.97, 0.55], "O42": [7.88, 0.86, 4.97], "O43": [9.22, 10.99, 2.34], "O63": [6.98, 1.34, 1.7], "O94": [7.04, 9.19, 4.7], "O103": [5.27, 0.3, 3.3], "Na109": [7.23, 10.26, 2.51]}}, {"charge": "0", "unpaired_electrons": 1, "carriers": "some trapped elsewhere in the film", "lowest_of_the_charges_tried_at_fermi_levels": "above 4.74 eV", "formation_energy_in_r2scan_ev": 0.96, "bonds_of_the_added_Na": "O at 2.10, O at 2.12, O at 2.21, O at 2.41, O at 2.42, O at 2.46, O at 2.54 Å", "atoms_with_most_spin": [{"atom": "Hf14", "spin": 0.29, "from_the_added_atom_angstrom": 5.6, "bonds": "O at 2.04, O at 2.08, O at 2.10, O at 2.11, O at 2.12, O at 2.26 Å"}, {"atom": "Hf5", "spin": 0.27, "from_the_added_atom_angstrom": 5.8, "bonds": "O at 2.09, O at 2.10, O at 2.10, O at 2.11, O at 2.12, O at 2.30, O at 2.83 Å"}], "other_minima": [{"uncorrected_energy_over_this_in_hse06_ev": 0.14, "unpaired_electrons": 1}], "unpaired_electrons_tried_in_either_method": [1], "starts": {"HSE06": 2, "r²SCAN": 15}, "largest_force_ev_per_angstrom": 0.017, "relaxed_positions_of_atoms_that_moved_over_0.15_angstrom": {"Hf5": [9.03, 2.5, 6.99], "O37": [5.83, 9.99, 0.55], "O42": [7.91, 0.88, 4.96], "O43": [9.22, 11.01, 2.34], "O63": [6.98, 1.35, 1.67], "O67": [9.86, 9.18, 8.53], "O75": [8.86, 0.47, 7.49], "O76": [9.34, 9.36, 5.67], "O84": [5.76, 0.54, 10.43], "O94": [7.06, 9.19, 4.7], "O98": [8.84, 12.34, 9.87], "O103": [5.28, 0.32, 3.3], "O107": [8.16, 3.33, 8.71], "O108": [10.12, 7.02, 5.23], "Na109": [7.25, 10.26, 2.55]}}]}